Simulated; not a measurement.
{"material": "amorphous Ge₄₇Ag₁₇Te₃₁Se₅", "family": "selector and phase-change alloys", "design": {"base": "Ge", "second": "Se", "second_percent": 5, "third": "Te", "third_percent": 31, "fourth": "Ag", "fourth_percent": 17}, "nominal_atomic_percent": {"Ag": 17.0, "Ge": 47.0, "Se": 5.0, "Te": 31.0}, "method": "One cell of this glass, which learned potentials quenched from the melt and DFT then relaxed. One cell's values scatter about the glass's. The melts were cooled under a load, which was chosen to bring six trial glasses near their measured densities. So fast a quench leaves more disorder than a real glass has, and the composition may really crystallise or unmix. VASP then calculated the cells in r²SCAN+rVV10 at one k-point, without spin. A cell counts as relaxed if no force is over 0.15 eV/Å. A learned potential proposes how the ions follow a strain or a field, and directions in which it slides are pinned. That can leave one cell's modulus a fifth too high. The moduli are Voigt's averages, an upper bound. Neighbours are counted within 0.4 Å of the sum of their covalent radii but not across four-membered rings, and their means are over the atoms. The mean bond length averages each kind of bond's median. The formation energy is from the elements' crystals and molecules, whose runs had their own cutoff and k-meshes, with no correction. The electrons' responses are plain r²SCAN's. The spectrum is of independent electrons on a finer mesh, with the empty bands raised by HSE06's shift. Tauc's line is fitted where α is 100,000 to 400,000 per cm. The index is at 1550 nm, from that spectrum alone. The index leaves out the defects' absorption, below the Tauc gap or under 0.25 eV in r²SCAN. A nearly gapless cell's index can be a fifth from the others'.", "check_against_measurements": {"summary": "Against measurements on chalcogenide films and glasses, this method's mean error, and its root-mean-square error in a change, were: density 3% low and 4% (32 cases, and 1 with no value); Young's modulus 14% low and 20% (32 cases); index 7% high and 11% (18 cases); dielectric constant κ 4% high and 24% (8 cases, and 2 with no value); Tauc gap 22% low and 29% (27 cases). Over amorphous materials of all sorts, they were 1% high and 2% for 50 bond lengths, and 1% high and 13% for 53 coordination numbers. Between like materials the Tauc gap did no better than predicting no change. There were too few cases to judge dielectric constant κ. No formation energy or thermal conductivity was compared.", "properties": {"density": {"bar": "met", "least_change_taken_as_resolved": "10%"}, "Young's modulus": {"bar": "missed, with an error in a change of 20%, against a bar of 13% and 44% for predicting no change", "least_change_taken_as_resolved": "22%"}, "refractive index": {"bar": "missed, with an error in a change of 11%, against a bar of 3.5% and 22% for predicting no change", "least_change_taken_as_resolved": "13%"}, "mean bond length": {"bar": "missed, with an error in a change of 2.7% among films, against a bar of 2% and 22% for predicting no change", "least_change_taken_as_resolved": "4%"}, "mean coordination number": {"bar": "missed, with an error in a change of 13% (15% among films), against a bar of 10% and 69% for predicting no change", "least_change_taken_as_resolved": "17%"}}, "failed": {"Tauc gap, between like materials": "an error in a change of 29%, against a bar of 9% and 24% for predicting no change"}}, "atoms_in_the_cell": {"Ag": 18, "Ge": 49, "Se": 5, "Te": 32}, "density_g_per_cm3": 6.14, "youngs_modulus_gpa": 41.702, "mean_coordination": 4.019, "mean_bond_length_angstrom": 2.692, "formation_energy_ev_per_atom": 0.082, "refractive_index": 5.274, "bulk_modulus_gpa": 39.988, "shear_modulus_gpa": 15.722, "hse06_gap_between_levels_at_gamma_ev": 0.313, "failures": ["It gave no response to a field. Its gap in r²SCAN is under 0.25 eV, which is too narrow for a finite field."], "structure_from_the_learned_potential": {"cubic_cell_side_angstrom": 13.875, "positions_angstrom": {"Ag": [[8.484, 12.975, 3.312], [12.858, 3.006, 9.083], [3.955, 12.541, 11.31], [12.161, 3.129, 4.27], [6.193, 4.972, 0.643], [6.657, 7.941, 12.524], [2.416, 4.989, 3.929], [4.382, 1.431, 6.446], [5.47, 7.102, 10.14], [11.202, 10.052, 4.963], [1.619, 4.407, 9.558], [3.176, 0.971, 1.955], [3.129, 10.322, 0.668], [11.162, 1.891, 7.046], [10.203, 1.113, 4.405], [1.393, 1.606, 9.828], [0.963, 2.523, 0.886], [0.003, 8.758, 3.861]], "Ge": [[1.359, 6.962, 5.289], [7.18, 3.36, 7.857], [7.925, 9.204, 4.487], [3.284, 7.827, 0.981], [1.084, 3.153, 5.279], [5.676, 4.594, 9.552], [12.662, 5.019, 12.644], [8.866, 9.327, 2.21], [10.013, 7.167, 1.853], [0.398, 10.538, 7.785], [1.027, 1.389, 3.481], [2.555, 11.329, 4.64], [12.004, 1.576, 11.046], [13.524, 10.363, 13.066], [9.226, 7.43, 5.771], [8.319, 5.761, 12.794], [4.455, 10.255, 8.129], [5.481, 9.12, 4.218], [12.502, 0.406, 0.856], [12.351, 2.542, 13.354], [10.312, 3.406, 0.702], [4.231, 10.807, 2.928], [4.64, 2.898, 11.159], [0.13, 12.774, 13.472], [0.434, 1.335, 7.402], [9.789, 3.703, 3.193], [1.093, 6.632, 0.74], [8.17, 10.652, 10.55], [9.543, 9.56, 12.41], [12.52, 0.608, 3.375], [8.639, 2.454, 12.966], [6.073, 13.201, 12.671], [8.438, 10.021, 8.125], [12.502, 12.359, 4.696], [0.138, 8.974, 9.829], [0.047, 6.448, 9.651], [3.232, 6.584, 6.912], [9.037, 13.523, 6.119], [1.865, 9.412, 6.089], [1.14, 5.862, 12.226], [10.583, 5.721, 13.821], [12.999, 3.786, 6.612], [7.369, 12.467, 0.853], [5.708, 2.505, 4.473], [4.76, 8.451, 6.456], [13.176, 12.857, 7.065], [9.057, 4.84, 5.547], [7.854, 11.232, 6.056], [9.915, 0.606, 11.981]], "Se": [[8.417, 3.974, 11.146], [10.539, 13.096, 13.814], [6.578, 4.557, 5.754], [5.561, 11.802, 6.496], [9.512, 3.929, 7.814]], "Te": [[4.263, 3.486, 2.438], [11.848, 10.209, 11.042], [6.76, 9.821, 0.7], [7.85, 1.893, 2.902], [1.806, 9.507, 11.922], [5.532, 13.073, 2.818], [10.745, 8.944, 7.505], [3.635, 4.043, 7.721], [7.957, 5.753, 2.699], [4.085, 0.888, 9.609], [7.918, 13.332, 10.704], [2.488, 11.883, 8.681], [10.748, 13.167, 8.171], [6.951, 0.774, 7.42], [0.027, 4.747, 2.289], [7.02, 7.747, 7.768], [11.45, 7.159, 4.05], [2.859, 7.649, 9.251], [13.23, 6.466, 6.967], [5.999, 1.961, 13.333], [8.899, 7.512, 10.837], [5.555, 10.171, 10.679], [13.003, 8.434, 0.893], [4.4, 6.374, 12.924], [0.469, 11.347, 3.067], [10.526, 11.262, 2.582], [11.616, 5.237, 10.233], [2.28, 13.845, 5.483], [2.705, 12.948, 13.837], [2.091, 3.219, 12.214], [4.525, 6.93, 3.156], [13.684, 13.425, 10.951]]}}, "structure_relaxed_by_dft": {"cubic_cell_side_angstrom": 13.922, "positions_angstrom": {"Ag": [[8.293, 12.828, 3.482], [12.938, 2.979, 9.098], [3.924, 12.609, 11.356], [11.538, 3.412, 4.563], [6.131, 5.116, 0.951], [6.525, 8.288, 12.515], [3.001, 5.029, 4.257], [4.432, 1.443, 6.411], [5.51, 7.049, 10.213], [11.384, 10.159, 4.873], [1.692, 4.014, 9.16], [3.183, 0.892, 1.937], [3.08, 10.336, 0.819], [11.219, 1.708, 6.958], [10.168, 0.936, 4.314], [1.223, 1.378, 9.909], [1.08, 2.468, 0.774], [0.294, 8.728, 3.858]], "Ge": [[1.255, 6.763, 5.218], [7.195, 3.296, 7.869], [8.085, 9.303, 4.571], [3.255, 7.824, 1.084], [0.877, 3.667, 4.645], [5.615, 4.546, 9.494], [12.769, 5.374, 12.699], [8.984, 9.428, 2.255], [10.113, 7.225, 1.869], [0.333, 10.214, 7.864], [1.168, 1.433, 3.525], [2.553, 11.552, 4.86], [12.245, 1.62, 11.091], [13.625, 10.26, 13.218], [9.371, 7.452, 5.875], [8.012, 6.085, 12.967], [4.554, 10.298, 8.105], [5.598, 9.284, 4.326], [12.526, 0.555, 0.828], [12.542, 2.717, 13.328], [10.313, 3.602, 0.242], [4.17, 10.892, 3.077], [4.642, 2.795, 11.087], [0.037, 12.766, 13.604], [13.897, 1.038, 7.41], [9.848, 3.604, 2.669], [1.16, 6.426, 0.919], [8.224, 10.845, 10.592], [9.637, 9.834, 12.534], [12.589, 0.927, 3.408], [8.597, 2.637, 12.666], [6.02, 13.309, 12.742], [8.462, 10.13, 8.159], [12.584, 12.67, 4.782], [0.247, 8.568, 9.879], [0.096, 5.99, 9.674], [3.171, 6.752, 6.863], [9.07, 13.665, 6.237], [1.84, 9.409, 5.986], [1.417, 6.001, 12.318], [10.501, 6.025, 13.624], [13.152, 3.702, 6.598], [7.397, 12.61, 0.864], [5.891, 2.378, 4.398], [4.963, 8.405, 6.554], [13.113, 12.516, 7.304], [9.469, 4.774, 5.749], [7.897, 11.355, 6.069], [9.954, 0.769, 11.768]], "Se": [[8.026, 4.402, 11.14], [10.407, 13.478, 13.831], [6.925, 4.432, 5.685], [5.518, 11.848, 6.466], [9.575, 3.645, 7.954]], "Te": [[4.322, 3.427, 2.447], [11.985, 9.944, 11.175], [6.782, 9.932, 0.847], [7.969, 1.754, 2.671], [1.832, 9.377, 11.966], [5.464, 13.162, 2.876], [10.809, 9.136, 7.493], [3.729, 4.074, 7.342], [8.152, 5.682, 2.792], [3.938, 0.789, 9.566], [7.818, 13.527, 10.718], [2.424, 11.7, 8.691], [10.717, 13.03, 8.346], [6.925, 0.716, 7.496], [13.659, 4.455, 2.267], [7.139, 7.727, 7.963], [11.523, 7.336, 4.102], [2.877, 7.474, 9.345], [13.203, 6.469, 7.015], [6.046, 2.027, 13.327], [8.963, 7.752, 10.992], [5.55, 10.321, 10.696], [13.228, 8.374, 1.139], [4.495, 6.392, 13.008], [0.413, 11.402, 3.272], [10.578, 11.509, 2.597], [11.533, 5.164, 10.358], [2.116, 0.205, 5.746], [2.652, 12.923, 13.867], [2.129, 3.246, 12.152], [4.68, 7.032, 3.201], [13.594, 13.261, 11.029]]}}, "run_times": ["melt and quench on the learned potential PET-MAD-S 1.6 (with VASP's single points, to correct its pressure), 6 runs (96 to 104 atoms): 4,524 to 7,435 s each on 4 vCPUs (AMD EPYC).", "r²SCAN+rVV10 relaxation in VASP, 6 runs (96 to 104 atoms): 694 to 2,721 s each on 16 vCPUs (AMD EPYC, Intel Xeon).", "a step, with no result, 4 runs: 97 to 210 s each on 16 vCPUs (AMD EPYC).", "r²SCAN+rVV10 elastic constants in VASP, 6 runs (96 to 104 atoms): 829 to 1,594 s each on 16 vCPUs (AMD EPYC, Intel Xeon).", "HSE06 levels in VASP, 4 runs (96 to 104 atoms): 153 to 287 s each on 16 vCPUs (AMD EPYC, Intel Xeon).", "r²SCAN optical spectrum in VASP, 4 runs (96 to 104 atoms): 574 to 862 s each on 16 vCPUs (AMD EPYC, Intel Xeon)."]}